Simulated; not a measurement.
{"formula": "Sc4Co2CuZn", "space_group": "R-3m", "property": "plasma frequency and Fermi velocity", "method": {"name": "r²SCAN", "program": "The DFT code and BoltzTraP2 26.3.1", "known_error": "In our tests on 28 metals, its plasma frequencies missed the measured ones by 13% in the median and were mostly too high, most of all in the magnets Fe and FeSn, at 1.7 and 2.6 times the measured."}, "notes": ["BoltzTraP2 interpolated the bands from 396 irreducible k-points. The sums over the Fermi surface are at 300 K, without spin–orbit coupling. The plasma frequency is Drude's, unscreened. All electrons are taken to have one mean free path λ, which isn't calculated. Correlations that make electrons heavier are left out.", "These are the figures of the magnetic order that is given, and can change much with that order.", "The remaining notes are on the crystal's structure and ground state.", "r²SCAN puts the magnetic metals Cr, Fe and Co too low in energy beside many of their compounds, so one that has been made can seem unstable, most of all where that element is among its competing phases.", "r²SCAN can give a metal moments that are too large, or that the real one lacks, and can choose the wrong order."], "values": {"plasma_frequency_eV": 4.49, "rms_fermi_velocity_1e5_m_per_s": 4.62, "resistivity_times_mean_free_path_1e-16_ohm_m2": 12.2, "lowest_plasma_frequency_eV": 4.33, "highest_plasma_frequency_eV": 4.57, "resistivity_times_mean_free_path_along_best_axis_1e-16_ohm_m2": 11.6, "resistivity_times_mean_free_path_along_worst_axis_1e-16_ohm_m2": 13.7, "spin_polarisation_of_current_percent": 55}, "structure": {"cell": {"a": 4.554, "c": 22.293}, "sites": [["Sc", "6c", 0, 0, 0.1235], ["Sc", "6c", 0, 0, 0.3736], ["Co", "6c", 0, 0, 0.249], ["Cu", "3a", 0, 0, 0], ["Zn", "3b", 0, 0, 0.5]], "relaxed_in": "r²SCAN", "starting_structure": "a calculated one from the Alexandria database"}, "ground_state": {"method": "r²SCAN", "program": "dft", "energy_above_hull_meV_per_atom": 46, "magnetic_order": "ferromagnetic"}, "notes_on_the_results": {"notes": ["The plasma frequency is 4.57 eV in the ab plane and 4.33 along c, with a root mean square of 4.49.", "The resistivity times λ is 11.6 × 10⁻¹⁶ Ω m² in the ab plane and 13.7 along c, with a harmonic mean of 12.2.", "The mean plasma frequency is 3.95 eV for the majority spin and 2.13 eV for the minority spin, which add in squares. In these sums the two spins have 0.34 and 0.26 states per eV and atom, with root-mean-square velocities of 5.40 and 3.32 × 10⁵ m/s. With one relaxation time, the current's spin polarisation is 55%, in favour of the majority spin."]}, "run_times": {"this_property": ["r²SCAN single point with band energies, 5 runs (8 atoms, 864 k-points, spin-polarised): from 18 s (bands at 58 k-points) to 25 s (bands at 320 k-points) on 16 vCPUs (AMD EPYC), summing to 1.8 min.", "BoltzTraP2, band interpolation and Boltzmann transport, 3 runs (8 atoms): from 7 s (11 bands, 169 irreducible k-points) to 8 s (11 bands, 396 irreducible k-points) on 4 vCPUs (AMD EPYC), summing to 23 s.", "Together these used 31 vCPU-minutes."]}}